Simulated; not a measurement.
{"formula": "MgCuGe", "space_group": "I4/mmm", "property": "plasma frequency and Fermi velocity", "method": {"name": "r²SCAN", "program": "The DFT code and BoltzTraP2 26.3.1", "known_error": "In our tests on 28 metals, its plasma frequencies missed the measured ones by 13% in the median and were mostly too high, most of all in the magnets Fe and FeSn, at 1.7 and 2.6 times the measured."}, "notes": ["BoltzTraP2 interpolated the bands from 525 irreducible k-points. The sums over the Fermi surface are at 300 K, without spin–orbit coupling. The plasma frequency is Drude's, unscreened. All electrons are taken to have one mean free path λ, which isn't calculated. Correlations that make electrons heavier are left out."], "caution": "The crystal's structure or ground state is in some doubt; see the notes after the results.", "values": {"plasma_frequency_eV": 5.61, "rms_fermi_velocity_1e5_m_per_s": 9.16, "resistivity_times_mean_free_path_1e-16_ohm_m2": 15.2, "lowest_plasma_frequency_eV": 4.53, "highest_plasma_frequency_eV": 6.08, "resistivity_times_mean_free_path_along_best_axis_1e-16_ohm_m2": 13.4, "resistivity_times_mean_free_path_along_worst_axis_1e-16_ohm_m2": 20.7}, "structure": {"cell": {"a": 3.985, "c": 12.432}, "sites": [["Mg", "4e", 0, 0, 0.158], ["Cu", "4c", 0, 0.5, 0], ["Ge", "4e", 0, 0, 0.3781]], "relaxed_in": "r²SCAN", "starting_structure": "a calculated one from the Alexandria database"}, "ground_state": {"method": "r²SCAN", "program": "dft", "energy_above_hull_meV_per_atom": 35, "magnetic_order": "none"}, "notes_on_the_results": {"notes": ["The plasma frequency is 6.08 eV in the ab plane and 4.53 along c, with a root mean square of 5.61. On their own k-mesh, these sums have 0.24 states per eV and atom at the Fermi level.", "The resistivity times λ is 13.4 × 10⁻¹⁶ Ω m² in the ab plane and 20.7 along c, with a harmonic mean of 15.2.", "The remaining notes are on the crystal's structure and ground state.", "Another structure of this formula, one from Alexandria in space group P4/nmm, lies 28 meV per atom below the crystal."]}, "run_times": {"this_property": ["r²SCAN single point with band energies, 4 runs (6 atoms, 512 k-points): from 9 s (bands at 87 k-points) to 21 s (bands at 320 k-points) on 4 vCPUs (AMD EPYC), summing to 62 s.", "r²SCAN single point with band energies (6 atoms, 512 k-points, bands at 525 k-points): 15 s on 16 vCPUs (Intel Xeon).", "BoltzTraP2, band interpolation and Boltzmann transport, 3 runs (6 atoms, 4 bands): from 12 s (87 irreducible k-points) to 17 s (525 irreducible k-points) on 4 vCPUs (AMD EPYC), summing to 42 s.", "Together these used 11 vCPU-minutes."]}}